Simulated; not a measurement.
{"material": "amorphous Mo₅₂Ta₂₆Si₂₂", "nominal_atomic_percent": {"Mo": 52.0, "Si": 22.0, "Ta": 26.0}, "how_its_cells_were_made": "The learned potential PET-MAD-S 1.6 cooled 6 melts of about 100 atoms (starting temperature 2700 to 3100 K) at 30 to 34 K/ps, with its pressure corrected to DFT's, to 45% of their starting temperature, and then to 300 K in a few ps. VASP, in r²SCAN at one k-point, without spin, then relaxed each glass's atoms and volume at 0 K. So fast a quench leaves more disorder than a real glass has, and the composition may really crystallise or unmix.", "cell": "Number 5 of 6. One cell's values scatter about the glass's.", "atoms_in_the_cell": {"Mo": 52, "Si": 22, "Ta": 26}, "structure": {"method": "A learned potential's quench, relaxed in r²SCAN by VASP.", "cubic_cell_side_angstrom": 11.68, "positions_angstrom": {"Mo": [[4.33, 9.61, 2.98], [3.63, 11.49, 7.93], [9.85, 3.36, 10.14], [7.69, 2.83, 5.44], [11.47, 2.02, 8.36], [0.15, 8.68, 11.42], [2.61, 2.81, 8.12], [10.44, 6.0, 6.21], [1.31, 2.5, 3.71], [10.94, 3.39, 1.16], [3.88, 4.0, 10.9], [6.66, 1.52, 2.06], [7.14, 7.02, 0.1], [7.22, 8.84, 2.83], [8.54, 11.16, 2.01], [3.82, 11.46, 0.78], [3.27, 6.85, 2.55], [7.45, 2.95, 8.12], [7.68, 5.31, 6.84], [3.85, 1.24, 10.32], [2.52, 7.15, 11.57], [2.06, 1.15, 6.16], [1.41, 4.86, 1.17], [7.48, 9.36, 5.97], [8.75, 10.02, 8.74], [6.3, 0.67, 8.76], [1.1, 3.03, 10.55], [5.23, 8.22, 4.89], [10.65, 1.44, 5.57], [1.96, 11.41, 2.87], [5.63, 10.24, 7.23], [3.32, 3.45, 5.24], [11.23, 7.93, 4.27], [6.03, 5.53, 4.28], [1.93, 1.97, 1.05], [6.42, 11.29, 4.43], [5.28, 1.43, 6.32], [2.3, 9.24, 1.34], [3.49, 6.1, 5.3], [0.07, 4.94, 8.57], [1.3, 10.13, 7.39], [1.19, 7.01, 6.54], [11.46, 10.39, 9.53], [1.99, 8.57, 4.24], [9.96, 10.82, 11.59], [10.59, 3.47, 4.25], [1.7, 7.52, 9.14], [5.75, 6.99, 7.25], [8.64, 4.93, 0.28], [5.36, 4.15, 6.59], [6.94, 11.63, 11.24], [9.55, 8.07, 1.63]], "Si": [[4.54, 2.28, 0.91], [11.16, 1.35, 11.24], [7.88, 6.18, 2.43], [5.65, 3.08, 3.99], [8.63, 4.95, 4.6], [5.61, 7.14, 2.3], [4.98, 10.57, 9.94], [8.91, 1.74, 0.52], [7.72, 9.43, 0.28], [10.59, 11.54, 7.48], [4.27, 7.57, 9.54], [8.48, 7.64, 7.51], [8.65, 1.06, 3.98], [1.62, 0.6, 9.21], [1.92, 5.23, 10.19], [0.66, 7.28, 1.91], [0.98, 11.24, 0.37], [4.74, 6.21, 0.1], [5.0, 2.96, 8.81], [9.8, 3.65, 7.21], [6.04, 10.86, 1.84], [9.35, 8.08, 10.71]], "Ta": [[8.29, 3.44, 2.57], [8.9, 5.68, 9.23], [10.94, 0.94, 2.42], [2.53, 9.93, 10.17], [4.02, 1.16, 3.42], [6.73, 2.66, 10.88], [0.7, 3.79, 6.28], [9.06, 0.87, 9.55], [8.57, 7.44, 4.67], [8.1, 0.31, 6.61], [3.39, 5.44, 7.98], [4.98, 8.87, 0.31], [9.43, 10.24, 4.25], [6.7, 8.61, 9.43], [6.1, 5.25, 9.61], [3.59, 10.71, 5.27], [11.48, 9.84, 2.35], [11.23, 5.91, 11.2], [3.5, 4.06, 2.61], [6.04, 4.5, 1.4], [10.42, 5.64, 2.7], [10.37, 9.17, 6.53], [1.19, 5.53, 4.0], [10.88, 7.66, 8.69], [3.43, 8.47, 7.12], [0.48, 10.93, 4.96]]}}, "density": {"method": "The volume that VASP's r²SCAN gave after the learned potential's quench.", "known_error": "Against 31 measured amorphous metals it was 3% high on average, and its root-mean-square error in a change was 9%.", "g_per_cm3": 10.7}, "resistivity": {"method": "Calculated by the Kubo–Greenwood formula, in r²SCAN without spin, by our plane-wave PAW DFT code, at 500 eV on a shifted 3×3×3 mesh. The formula's delta function is broadened to a half-width of 0.1 eV at 1/e of its height. The conductivity is averaged over the axes. The structure is VASP's relaxed one, with no thermal motion, so the temperature enters only by the Fermi function. Spin–orbit coupling, localisation beyond the cell, and a real sample's impurities, voids and surfaces are left out.", "known_error": "It narrowly missed our bar on 93 measured amorphous metals with under 40% of Mn, Fe and Co. It was about 10% low on average, and the root-mean-square error of the logarithm was 26% (32% among films), against 53% for one constant. By a split made afterwards, the 71 that are based on transition metals give 21% against 28%, with 83% of clearly different pairs in the right order, where our bar is 85%. All ten that measure over 300 µΩ cm came out at 0.4 to 0.7 of that. Only one of the 93 held nitrogen, and none was a boride or phosphide of an early transition metal.", "at_300_k_microohm_cm": 154.0, "at_other_broadenings_microohm_cm": {"0.05 eV": 165.0, "0.2 eV": 152.0, "0.4 eV": 143.0}, "notes_on_the_results": {"cautions": ["Among the checked alloys that were calculated at 100 to 200 µΩ cm, one constant did as well as this method (22%), so a small difference from another such alloy may not be real."]}}, "density_of_states": {"method": "Our sums over the same levels, in r²SCAN without spin, by our plane-wave PAW DFT code, each broadened by exp(−x²/s²) with s = 0.15 eV, and counting both spins.", "known_error": "It wasn't checked against measurements. A measured Sommerfeld coefficient is larger than the bare one, by the electrons' coupling to vibrations and spins.", "at_the_fermi_level_per_ev_and_atom": 0.64}, "run_times": ["r²SCAN ground state and Kubo–Greenwood sums in our DFT code (100 atoms): 236 s on 16 vCPUs (AMD EPYC)."]}